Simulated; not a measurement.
{"formula": "PtAuTe3", "space_group": "P2_1/m", "property": "core-level shift in X-ray photoemission", "of": {"line": "Pt 4f", "reference": "platinum, in space group 225"}, "method": {"name": "r²SCAN without spin–orbit coupling, with a core electron lifted to the Fermi level on one atom in a supercell of 40 atoms, and the valence electrons relaxed (ΔSCF). Our own script subtracts the reference crystal's result", "program": "VASP 6.6.1", "known_error": "In our tests on 43 lines of metals it missed the measured shifts by 0.3 eV on average, and Pd's and Pt's in intermetallics were about 0.6 too high."}, "notes": ["A positive shift is a higher binding energy than the reference's. The initial-state part is from the level's depth in the ground state, and the screening part is positive where the hole is screened less well than in the reference. Satellites, vibrations and surfaces are left out.", "The level's depth is from the crystal's own cell, and the screening part from two runs of the supercell with the same settings, with the hole and without. There the hole's atom is a species of its own, and the others may have softer PAW files.", "The reference was calculated at its measured structure."], "structure": {"cell": {"a": 7.44, "b": 3.964, "c": 9.222, "beta": 89.24}, "sites": [["Pt", "2e", 0.093, 0.25, 0.3348], ["Au", "2e", 0.3904, 0.25, 0.7782], ["Te", "2e", 0.0377, 0.25, 0.8298], ["Te", "2e", 0.383, 0.25, 0.1641], ["Te", "2e", 0.7907, 0.25, 0.4932]], "relaxed_in": "r²SCAN+rVV10", "starting_structure": "a calculated one from the Alexandria database"}, "values": {"binding_energy_from_the_fermi_level_eV": 72.42, "binding_energy_shift_eV": 1.35, "initial_state_part_eV": 0.57, "screening_part_eV": 0.78, "counted_from": "the Fermi level", "reference_counted_from": "the Fermi level"}, "ground_state": {"method": "r²SCAN+rVV10", "program": "our DFT code", "energy_above_hull_meV_per_atom": 95, "magnetic_order": "none"}, "run_times": {"this_property": ["VASP, r²SCAN ground state with its core levels, 2 runs: 17 s (1 atom, 24×24×24 k-mesh) and 2.9 min (10 atoms, 320 k-points) on 16 vCPUs.", "VASP, r²SCAN ΔSCF core-level binding energy from a ground state and a core-hole run, 2 runs: 4.8 min (27 atoms, 4×4×4 k-mesh) and 9.3 min (40 atoms, 3×3×3 k-mesh) on 16 vCPUs (AMD EPYC).", "Together these used 4.6 vCPU-hours.", "Its runs, timed or not, include those on its reference."]}}